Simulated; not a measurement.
{"formula": "C5H6F6O2", "space_group": "P1", "property": "effective masses", "method": {"name": "r²SCAN+rVV10 without spin–orbit coupling or phonons, as the bare bands' conductivity masses, averaged over each edge's carriers at 300 K", "program": "The DFT code and BoltzTraP2 26.3.1"}, "notes": ["A carrier's mass is the harmonic mean over directions.", "The distance to the next band is the least at one k-point, among the states within 0.1 eV of the edge.", "Values are capped at 50 mₑ. A heavier mass is only rough, and the interpolation's noise can make it far too light.", "The remaining notes are on the crystal's structure and ground state.", "In a crystal of molecules, the gap in r²SCAN+rVV10 was typically 35 to 45% narrower than by G₀W₀ in our tests."], "caution": "Some of these results are doubtful; see the notes after them.", "values": {"electron_mass_mₑ": 1.2, "electron_masses_by_direction_mₑ": {"at 15° from [1−11]": 0.85, "at 17° from a": 0.89, "at 14° from [011]": 6.1}, "electron_density_of_states_mass_mₑ": 1.5, "effective_density_of_conduction_states_at_300_K_per_cm3": 4.8e+19, "conduction_bottom_at": "Γ", "distance_to_the_next_conduction_band_eV": 0.29, "hole_mass_mₑ": 11, "hole_masses_by_direction_mₑ": {"along b": 3.6, "at 5° from a": "over 50", "at 2° from the normal to the ab plane": "over 50"}, "hole_density_of_states_mass_mₑ": 12, "effective_density_of_valence_states_at_300_K_per_cm3": 1.1e+21, "valence_top_at": "Γ", "distance_to_the_next_valence_band_eV": 0.03}, "structure": {"cell": {"a": 4.736, "b": 6.751, "c": 11.006, "alpha": 83.51, "beta": 83.92, "gamma": 85.21}, "sites": [["C", "1a", 0, 0, 0], ["C", "1a", 0.0258, 0.2279, 0.9832], ["C", "1a", 0.1834, 0.3009, 0.8611], ["C", "1a", 0.266, 0.2984, 0.356], ["C", "1a", 0.3863, 0.2328, 0.4779], ["C", "1a", 0.474, 0.0065, 0.4982], ["C", "1a", 0.5295, 0.92, 0.6303], ["C", "1a", 0.6755, 0.7101, 0.6372], ["C", "1a", 0.8005, 0.6944, 0.1282], ["C", "1a", 0.8788, 0.908, 0.1278], ["H", "1a", 0.0149, 0.5719, 0.8208], ["H", "1a", 0.0745, 0.2541, 0.7876], ["H", "1a", 0.072, 0.224, 0.353], ["H", "1a", 0.4, 0.232, 0.856], ["H", "1a", 0.3759, 0.571, 0.3124], ["H", "1a", 0.4222, 0.2544, 0.2819], ["H", "1a", 0.5123, 0.5964, 0.799], ["H", "1a", 0.5511, 0.6164, 0.5915], ["H", "1a", 0.6252, 0.6934, 0.0718], ["H", "1a", 0.8877, 0.7149, 0.5883], ["H", "1a", 0.8866, 0.5809, 0.2924], ["H", "1a", 0.9851, 0.6083, 0.0874], ["O", "1a", 0.1928, 0.5105, 0.8523], ["O", "1a", 0.2009, 0.5072, 0.3463], ["O", "1a", 0.7004, 0.6354, 0.7606], ["O", "1a", 0.7143, 0.6145, 0.2487], ["F", "1a", 0.0784, 0.9129, 0.2077], ["F", "1a", 0.1562, 0.2778, 0.0788], ["F", "1a", 0.1953, 0.2835, 0.5726], ["F", "1a", 0.2628, 0.9093, 0.9744], ["F", "1a", 0.2681, 0.904, 0.4625], ["F", "1a", 0.2737, 0.9158, 0.7002], ["F", "1a", 0.6228, 0.3329, 0.484], ["F", "1a", 0.6481, 0.0261, 0.1668], ["F", "1a", 0.6853, 0.0481, 0.6771], ["F", "1a", 0.7147, 0.971, 0.4233], ["F", "1a", 0.758, 0.3207, 0.9913], ["F", "1a", 0.8326, 0.9568, 0.9155]], "relaxed_in": "r²SCAN+rVV10", "starting_structure": "a measured one from the Crystallography Open Database"}, "ground_state": {"method": "r²SCAN+rVV10", "program": "dft", "energy_above_hull_meV_per_atom": 245, "magnetic_order": "none"}, "notes_on_the_results": {"notes": ["Holes, whose edge lies at Γ: 3.63 mₑ along b, 170 at 5° from a and 670 at 2° from the normal to the ab plane, with a harmonic mean of 10.6. Their density-of-states mass, with all bands and valleys, is 12.1 mₑ. At the edge's own wavevector, the next band lies 0.10 eV lower. Among the states within 0.1 eV of the edge, that vertical distance falls to about 0.03 eV.", "The remaining notes are on the crystal's structure and ground state.", "Its volume ends 8% smaller than in the measured structure from which it began. The calculation leaves out thermal and zero-point expansion."], "on_the_method": {"known_error": "We have no test on crystals of molecules or on bands as narrow as its holes', whose masses depend strongly on the functional, and whose real carriers often hop as small polarons."}}, "run_times": {"this_property": ["r²SCAN+rVV10 single point with band energies, 5 runs (38 atoms, 30 k-points): from 18 s (bands at 82 k-points) to 58 s (bands at 320 k-points) on 16 vCPUs, summing to 3.4 min.", "BoltzTraP2, band interpolation and Boltzmann transport (38 atoms, 6 bands, 604 irreducible k-points): 7 s on 4 vCPUs (AMD EPYC).", "Together these used 55 vCPU-minutes."]}}